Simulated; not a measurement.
{"formula": "CaCoCmO4", "space_group": "I4mm", "property": "relaxed structure and formation energy", "method": {"name": "r²SCAN+U (U = 2.3 eV on Co)", "program": "dft", "known_error": "On oxides and halides with a U in our tests, it missed measured formation enthalpies by 0.03 eV per atom and volumes by 1% on average."}, "notes": ["DFT took every step of the relaxation. No distortion of lower symmetry was looked for, except any that an order of spins or orbitals brings, so the crystal may be unstable against one.", "The values with spin–orbit coupling rest on a further run, with no atom moved and the spins started along c. All the others leave it out. With Pa to Cm we haven't tested the coupling's effect on the formation energy against measurement, and it can differ much between functionals and between programs.", "The hull is built from a list of measured and predicted phases of these elements, in the same method. Most of those were relaxed by a learned potential and then loosely by DFT, which in a few left the potential's cell as it was.", "The energies of the metals with a U, and of O₂, F₂ and Cl₂, each have a shift that is fitted to measured formation enthalpies.", "The density takes Cm's mass number as 247.", "A label such as O1 counts that element's sites, in the structure's order.", "Nearly all the compounds of Cm from which the hull is built are copies of like elements' compounds, so a missing competing phase is likelier than usual.", "Curium has no stable isotope, so this crystal is radioactive.", "Its gap is called direct or indirect in the zone of the magnetic cell, which is twice as large as the crystal's primitive cell and folds its bands.", "In our tests on oxides, the gap in r²SCAN with a U missed measured ones by 0.5 eV on average, and was about as often too wide as too narrow.", "With spin–orbit coupling a gap in r²SCAN+U is usually too narrow, so it needn't be nearer the real one than the gap without.", "r²SCAN+U can choose the wrong magnetic order, or give one to a crystal that really has none."], "caution": "Some of these results are doubtful; see the notes after them.", "values": {"formation_energy_eV_per_atom": -2.658, "energy_above_hull_meV_per_atom": 33, "band_gap_eV": 1.47, "gap_is_direct": true, "least_direct_gap_eV": 1.47, "density_g_per_cm3": 8.28, "volume_Å3_per_atom": 11.75, "magnetic_order": "antiferromagnetic", "kind_of_order_is_decided_in_this_method": true, "net_moment_μB_per_formula_unit": 0.0, "formation_energy_with_spin_orbit_eV_per_atom": -2.648, "band_gap_with_spin_orbit_eV": 1.09, "dimensions_of_bonding": 3, "is_polar": true, "nearest_neighbours_Å": {"Co–O": 1.87, "Cm–O": 2.28, "Ca–O": 2.3}, "neighbours": {"Ca": "9 O (1 at 2.30, 4 at 2.52 and 4 at 2.65 Å)", "Co": "6 O (4 at 1.87, 1 at 1.93 and 1 at 2.03 Å) [CoO₆ octahedron, angles 87 to 93°]", "Cm": "9 O (1 at 2.28, 4 at 2.47 and 4 at 2.65 Å)", "O1": "1 Co at 2.03 Å, 1 Ca at 2.30 Å and 4 Cm at 2.65 Å", "O2": "1 Co at 1.93 Å, 1 Cm at 2.28 Å and 4 Ca at 2.65 Å", "O3": "2 Co at 1.87 Å (173° apart), 2 Cm at 2.47 Å and 2 Ca at 2.52 Å"}, "shortest_distances_of_other_pairs_Å": {"Ca–Co": 3.08, "Co–Cm": 3.15, "Ca–Cm": 3.33, "Ca–Ca": 3.72, "Co–Co": 3.72, "Cm–Cm": 3.72}, "lowest_mixture_of_other_formulas": [{"formula": "CaCo2O4", "space_group": "Pmmn", "share_of_atoms": 0.5, "formation_energy_eV_per_atom": -1.879, "structure_is_from": "the Materials Project"}, {"formula": "Cm2O3", "space_group": "Ia-3", "share_of_atoms": 0.357, "formation_energy_eV_per_atom": -3.588, "structure_is_by_analogy": true}, {"formula": "CaO", "space_group": "Fm-3m", "share_of_atoms": 0.143, "formation_energy_eV_per_atom": -3.293, "structure_is_from": "the Materials Project"}], "energy_above_that_mixture_meV_per_atom": 33}, "structure": {"cell": {"a": 3.724, "c": 11.863}, "sites": [["Ca", "2a", 0, 0, 0], ["Co", "2a", 0, 0, 0.3654], ["Cm", "2a", 0, 0, 0.7197], ["O", "2a", 0, 0, 0.1939], ["O", "2a", 0, 0, 0.5277], ["O", "4b", 0, 0.5, 0.3563]], "relaxed_in": "r²SCAN+U (U = 2.3 eV on Co)", "before_relaxation": {"source": "a guess, made by putting other elements into another crystal's structure, with its cell estimated from like compounds, by learned potentials and a fit to DFT's volumes", "space_group": "I4mm", "cell": {"a": 3.698, "c": 11.877}, "sites": [["Ca", "2a", 0, 0, 0], ["Co", "2a", 0, 0, 0.3665], ["Cm", "2a", 0, 0, 0.7204], ["O", "2a", 0, 0, 0.1941], ["O", "2a", 0, 0, 0.5276], ["O", "4b", 0, 0.5, 0.3555]]}}, "notes_on_the_results": {"notes": ["One compound that might be among its lowest competing phases, Co₃Cm₄O₁₀ (structure by analogy, space group P2_1/c, with 68 atoms in its primitive cell), went uncalculated, so the energy above the hull may be too low.", "Through its 9 O, Ca shares faces with 4 Ca, 4 Co and 1 Cm, edges with 4 Cm, and corners with 4 Ca, 1 Co and 4 Cm. Through its 6 O, Co shares faces with 4 Ca and 4 Cm, and corners with 1 Ca, 4 Co (Co–O–Co 173°) and 1 Cm. Through its 9 O, Cm shares faces with 1 Ca, 4 Co and 4 Cm, edges with 4 Ca, and corners with 4 Ca, 1 Co and 4 Cm.", "The formation energy is relative to fcc Ca, Co's fitted energy, antiferromagnetic distorted double hcp Cm and O₂'s fitted energy.", "Another structure of this formula, one built by analogy with a form of CaSmCoO₄, in space group Cmc2_1, lies 2 meV per atom below the crystal, which counts as a tie, and has nearly the same volume.", "The relaxed crystal is itself among the listed phases, one built by analogy with a form of CaNdCoO₄.", "Occupations of the d shells' natural orbitals, out of 1 for each spin, with U = 2.3 eV on Co: Co, 0.99 × 3, 0.33, 0.31 in both spins."]}, "run_times": {"relaxation_and_ground_state": ["r²SCAN+U single point, 18 runs (spin-polarised): from 37 s (7 atoms, 120 k-points, light settings) to 4.6 min (7 atoms, 120 k-points) on 4 vCPUs, summing to 25 min.", "r²SCAN+U single point, 5 runs (spin-polarised, light settings): from 26 s (14 atoms, 150 k-points) to 4.7 min (28 atoms, 75 k-points) on 16 vCPUs (Intel Xeon), summing to 7.6 min.", "r²SCAN+U search for the lowest filling of the orbitals, 2 runs (7 atoms, spin-polarised, light settings): 3.2 min (32 k-points) and 6.0 min (30 k-points) on 4 vCPUs (Intel Xeon).", "r²SCAN+U relaxation, 2 runs (7 atoms, spin-polarised): 4.1 min (120 k-points, 6 steps) and 6.1 min (147 k-points, 8 steps) on 4 vCPUs (Intel Xeon).", "r²SCAN+U relaxation, 2 runs (spin-polarised, 7 steps): 4.7 min (14 atoms, 240 k-points) and 5.8 min (7 atoms, 480 k-points) on 16 vCPUs (Intel Xeon).", "r²SCAN+U single point with band energies, 2 runs (14 atoms, 240 k-points, spin-polarised): 44 s (bands at 133 k-points) and 64 s (bands at 18 k-points) on 16 vCPUs.", "r²SCAN+U single point with band energies (14 atoms, 36 k-points, bands at 13 k-points, spin-polarised): 59 s on 4 vCPUs (Intel Xeon).", "r²SCAN+U+SOC single point with band energies, 2 runs (14 atoms, 36 k-points): 1.7 min (bands at 13 k-points) and 7.5 min (with a search for the band edges over many further k-points) on 16 vCPUs (Intel Xeon).", "Together these used 11 vCPU-hours."]}}